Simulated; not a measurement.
{"formula": "Pt2RhSi", "space_group": "C2/m", "property": "relaxed structure and formation energy", "method": {"name": "r²SCAN", "program": "our DFT code", "known_error": "On alloys and other crystals with few anions or none in our tests, it missed measured formation enthalpies by 0.05 eV per atom and volumes by 1.5% on average. Its competing phases and elements may have used any of our builds. Put on one zero, their energies agreed within 0.13 meV per atom in nine of ten, but about one magnetic run in fifty ended in another state."}, "notes": ["A learned potential took the relaxation's first steps, and DFT finished it. No distortion of lower symmetry was looked for, except any that an order of spins or orbitals brings, so the crystal may be unstable against one.", "The values with spin–orbit coupling rest on a further run, with no atom moved. All the others leave it out. In our tests on six compounds, our DFT code and VASP differed by 0.01 eV per atom on average in the coupling's effect on the formation energy.", "The hull is built from a list of measured and predicted phases of these elements, in the same method. Most of those were relaxed by a learned potential and then loosely by DFT, which in a few left the potential's cell as it was.", "In our tests the cohesive energies of 22 transition metals missed by 0.4 eV per atom on average, and a compound carries its elements' errors in proportion.", "The states at the Fermi level are averaged over about 0.1 eV.", "A label such as Pt1 counts that element's sites, in the structure's order.", "The formation energy is relative to fcc Pt, fcc Rh and diamond Si.", "Our list of phases has no other structure of this formula, so none was compared."], "structure": {"cell": {"a": 7.721, "b": 7.631, "c": 5.379, "beta": 133.79}, "sites": [["Pt", "4g", 0, 0.2343, 0], ["Pt", "4i", 0.2058, 0, 0.8654], ["Rh", "4h", 0, 0.3181, 0.5], ["Si", "4i", 0.2255, 0, 0.4443]], "relaxed_in": "r²SCAN", "before_relaxation": {"source": "a calculated one, made by putting other elements into a structure from the Materials Project or the Crystallography Open Database and relaxing it with the learned potential PET-OMat", "space_group": "C2/m", "cell": {"a": 7.774, "b": 7.666, "c": 5.451, "beta": 134.02}, "sites": [["Pt", "4g", 0, 0.2322, 0], ["Pt", "4i", 0.2079, 0, 0.867], ["Rh", "4h", 0, 0.3162, 0.5], ["Si", "4i", 0.2284, 0, 0.4487]]}}, "values": {"formation_energy_eV_per_atom": -0.557, "energy_above_hull_meV_per_atom": 93, "cohesive_energy_eV_per_atom": 5.92, "band_gap_eV": 0.0, "states_at_fermi_level_per_eV_per_atom": 0.74, "unenhanced_sommerfeld_coefficient_mJ_per_K2_per_mol_of_atoms": 1.74, "density_g_per_cm3": 15.13, "volume_Å3_per_atom": 14.3, "magnetic_order": "none", "formation_energy_with_spin_orbit_eV_per_atom": -0.536, "band_gap_with_spin_orbit_eV": 0.0, "states_at_fermi_level_with_spin_orbit_per_eV_per_atom": 0.68, "dimensions_of_bonding": 3, "is_polar": false, "nearest_neighbours_Å": {"Pt–Si": 2.37, "Rh–Si": 2.37}, "neighbours": {"Pt1": "4 Si (2 at 2.49 and 2 at 2.96 Å), 4 Pt (2 at 2.74 and 2 at 2.80 Å) and 4 Rh (2 at 2.76 and 2 at 2.82 Å) [distorted cuboctahedron]", "Pt2": "2 Si at 2.37 and 2.49 Å (108° apart), 5 Pt (2 at 2.74, 2 at 2.80 and 1 at 2.87 Å) and 4 Rh (2 at 2.82 and 2 at 2.83 Å)", "Rh": "2 Si at 2.37 Å (108° apart), 8 Pt (2 at 2.76, 4 at 2.82 and 2 at 2.83 Å) and 1 Rh at 2.78 Å", "Si": "2 Rh at 2.37 Å and 7 Pt (4 at 2.37 to 2.49 and 3 at 2.96 to 3.01 Å)"}, "shortest_distances_of_other_pairs_Å": {"Si–Si": 3.45}, "lowest_mixture_of_other_formulas": [{"formula": "RhPtSi", "space_group": "F-43m", "share_of_atoms": 0.75, "formation_energy_eV_per_atom": -0.866, "structure_is_from": "OQMD"}, {"formula": "Pt", "share_of_atoms": 0.25}], "energy_above_that_mixture_meV_per_atom": 93}, "notes_on_the_results": {"notes": ["Weak moments appear on a coarse mesh of k-points, but not on the finest."]}, "run_times": {"relaxation_and_ground_state": ["Our DFT code, r²SCAN single point, 10 runs (8 atoms): from 9 s (75 k-points, spin-polarised) to 33 s (300 k-points, spin-polarised, light settings) on 4 vCPUs (AMD EPYC), summing to 3.7 min.", "Our DFT code, r²SCAN single point, 6 runs (spin-polarised): from 13 s to 26 s (both of those: 16 atoms, 150 k-points, light settings) on 16 vCPUs (AMD EPYC), summing to 2.0 min.", "Our DFT code, r²SCAN relaxation, 3 runs (8 atoms): from 12 s (9×9×9 k-mesh, 4 steps) to 23 s (7×7×7 k-mesh, spin-polarised, 6 steps) on 16 vCPUs (AMD EPYC), summing to 54 s.", "Our DFT code, r²SCAN single point with band energies (8 atoms, 392 k-points, bands at 476 k-points): 10 s on 16 vCPUs (AMD EPYC).", "Our DFT code, r²SCAN single point with density of states (8 atoms, 6×6×6 k-mesh, 12×12×12 k-mesh for the density of states): 10 s on 16 vCPUs (AMD EPYC).", "Our DFT code, r²SCAN+SOC single point with density of states (8 atoms, 6×6×6 k-mesh, 12×12×12 k-mesh for the density of states): 36 s on 16 vCPUs (AMD EPYC).", "Together these used 76 vCPU-minutes."]}}